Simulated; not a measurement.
{"formula": "Mg6CrVO8", "space_group": "P4/mmm", "property": "plasma frequency and Fermi velocity", "method": {"name": "r²SCAN+U (U = 1 eV on Cr and 1 eV on V)", "program": "The DFT code and BoltzTraP2 26.3.1", "known_error": "In our tests on 28 metals, its plasma frequencies missed the measured ones by 13% in the median and were mostly too high, most of all in the magnets Fe and FeSn, at 1.7 and 2.6 times the measured."}, "notes": ["BoltzTraP2 interpolated the bands from 846 irreducible k-points. The sums over the Fermi surface are at 300 K, without spin–orbit coupling. The plasma frequency is Drude's, unscreened. All electrons are taken to have one mean free path λ, which isn't calculated. Correlations that make electrons heavier are left out.", "These figures depend on the U, and this method can leave a real Mott insulator metallic.", "These are the figures of the magnetic order that is given, and can change much with that order.", "The remaining notes are on the crystal's structure and ground state.", "r²SCAN+U can choose the wrong magnetic order, or give one to a crystal that really has none."], "caution": "The crystal's structure or ground state is in some doubt; see the notes after the results.", "structure": {"cell": {"a": 4.254, "c": 8.456}, "sites": [["Mg", "1a", 0, 0, 0], ["Mg", "1c", 0.5, 0.5, 0], ["Mg", "4i", 0, 0.5, 0.2488], ["Cr", "1b", 0, 0, 0.5], ["V", "1d", 0.5, 0.5, 0.5], ["O", "2e", 0, 0.5, 0.5], ["O", "2f", 0, 0.5, 0], ["O", "2g", 0, 0, 0.2459], ["O", "2h", 0.5, 0.5, 0.2454]], "relaxed_in": "r²SCAN+U (U = 1 eV on Cr and 1 eV on V)", "starting_structure": "a calculated one from the Materials Project"}, "values": {"plasma_frequency_eV": 1.67, "rms_fermi_velocity_1e5_m_per_s": 4.01, "resistivity_times_mean_free_path_1e-16_ohm_m2": 71.0, "lowest_plasma_frequency_eV": 0.21, "highest_plasma_frequency_eV": 2.04, "resistivity_times_mean_free_path_along_best_axis_1e-16_ohm_m2": 47.6, "resistivity_times_mean_free_path_along_worst_axis_1e-16_ohm_m2": null, "spin_polarisation_of_current_percent": 100}, "ground_state": {"method": "r²SCAN+U", "program": "dft", "energy_above_hull_meV_per_atom": 79, "magnetic_order": "ferrimagnetic", "kind_of_order_is_decided_in_this_method": false}, "notes_on_the_results": {"notes": ["The plasma frequency is 2.04 eV in the ab plane and 0.21 along c, with a root mean square of 1.67.", "The resistivity times λ is 47.6 × 10⁻¹⁶ Ω m² in the ab plane and 4100 along c, with a harmonic mean of 71.0. A product of over 999 isn't given as a value, since it is only rough, and the k-mesh's noise can make it far too low.", "The mean plasma frequency is 1.67 eV for the majority spin and 0.00 eV for the minority spin, which add in squares. In these sums the two spins have 0.06 and 0.00 states per eV and atom. With one relaxation time, the current's spin polarisation is 100%, in favour of the majority spin.", "The remaining notes are on the crystal's structure and ground state.", "The lowest calculated mixture of competing phases rests on the fitted energy of Cr, with which that metal's compounds are usually off by 0.1 eV for each of its atoms, and seldom by over 0.3. Alloys and other metal-rich compounds of Cr are left out in r²SCAN+U, and one of them might lower the mixture.", "The magnetic order is undecided, since the lowest states are too close to rank with confidence.", "The Cr ions lie on a symmetry axis and, by a rough count from the net moment, may have their d level partly filled, and no run started from a Jahn–Teller distortion that alternates from ion to ion. So r²SCAN+U could have missed a gap that needs such a distortion, or an order of the orbitals or charges.", "The crystal comes out as a metal with its U, which suits insulators: a U favours moments, and an order of charges or orbitals that would open a gap can be missed."]}, "run_times": {"this_property": ["r²SCAN+U single point with band energies, 7 runs (16 atoms, 1,352 k-points, spin-polarised): from 26 s (bands at 60 k-points) to 53 s (bands at 846 k-points) on 16 vCPUs, summing to 4.1 min.", "BoltzTraP2, band interpolation and Boltzmann transport, 4 runs (16 atoms, 2 bands): from 2 s (60 irreducible k-points) to 6 s (846 irreducible k-points) on 4 vCPUs (AMD EPYC), summing to 14 s.", "Together these used 67 vCPU-minutes."]}}